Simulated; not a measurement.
{"formula": "NaNO2", "space_group": "Imm2", "property": "relaxed structure and ground state", "method": {"name": "RPBE", "program": "dft", "in_general": "The crystal is relaxed with density functional theory in a plane-wave PAW code, using RPBE, a GGA functional, with spin. DFT starts from a learned potential's guess (PET-MAD or PET-OMat) where that lies near the starting structure, and from the starting structure too where the guess goes far. A few collinear magnetic orders are tried wherever a moment survives, and the relaxation keeps the starting symmetry unless such an order lowers it. All this is at 0 K, for perfectly ordered crystals, without zero-point energy, spin–orbit coupling, a Hubbard U or long-range dispersion forces."}, "structure": {"cell": {"a": 3.831, "b": 5.586, "c": 5.755}, "sites": [["Na", "2a", 0, 0, 0], ["N", "2a", 0, 0, 0.4637], ["O", "4d", 0, 0.1918, 0.5834]], "relaxed_in": "RPBE", "starting_structure": "a measured one from the Crystallography Open Database", "before_relaxation": {"space_group": "Imm2", "cell": {"a": 3.502, "b": 5.379, "c": 5.521}, "sites": [["Na", "2a", 0, 0, 0], ["N", "2a", 0, 0, 0.4656], ["O", "4d", 0, 0.1965, 0.5883]]}}, "values": {"volume_Å3_per_atom": 15.4, "density_g_per_cm3": 1.86, "formation_energy_eV_per_atom": -0.784, "band_gap_eV": 2.6, "least_direct_gap_eV": 2.72, "magnetic_order": "none"}, "measured": ["Measured at 30 K: a = 3.502 Å, b = 5.379 Å and c = 5.521 Å (Gohda et al., Acta Crystallographica B, 2000; COD 2101996). The relaxed volume is 18.4% larger. In the measured cell, the relaxed fractional coordinates put every atom within 0.03 Å of its measured place."], "notes_on_the_results": {"notes": ["Relaxed NaNO₂: space group Imm2, 4 atoms in the primitive cell, 15.40 Å³ per atom, 1.86 g/cm³", "Neighbours: Na has 6 O (4 at 2.62 and 2 at 2.63 Å) and 1 N at 2.67 Å [1 more N at 3.09 Å]. N has 2 O at 1.27 Å (115° apart) and 1 Na at 2.67 Å. O has 1 N at 1.27 Å and 3 Na (2 at 2.62 and 1 at 2.63 Å). The shortest Na–Na distance is 3.83 Å.", "Formation energy: −0.784 eV per atom, from bcc Na (space group Im-3m), N₂ molecules and O₂ molecules.", "Magnetism: no moments survive from a start with parallel spins.", "Band gap (RPBE): 2.60 eV, indirect, from the zone-boundary point k = (0.5, 0.5, 0.5) to a point near k = (0.42, 0, 0.01). The least direct gap is 2.72 eV, at the zone-boundary point k = (0.5, 0, 0.5). Here k is in the reciprocal axes of the conventional cell."]}, "run_times": {"this_calculation": ["The learned potential PET-MAD, first guess at the structure, which DFT may not use (4 atoms): 13 s on 4 vCPUs (Intel Xeon).", "RPBE single point, 2 runs (4 atoms): 2 s (640 k-points) and 3 s (180 k-points, spin-polarised) on 4 vCPUs (AMD EPYC).", "RPBE relaxation, 2 runs (4 atoms): 2 s (144 k-points, 2 steps) and 11 s (180 k-points, 14 steps) on 4 vCPUs (AMD EPYC).", "RPBE single point with band energies, 3 runs (4 atoms, 144 k-points): from 1 s (bands at 17 k-points) to 4 s (bands at 147 k-points) on 4 vCPUs (AMD EPYC), summing to 7 s.", "Together these used 2.5 vCPU-minutes."]}}